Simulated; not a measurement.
{"formula": "AgBSe2", "space_group": "P2_1", "property": "orbital make-up of the electronic states", "method": {"name": "r²SCAN+rVV10, with Löwdin's projections of the states", "program": "our DFT code", "known_error": "In our tests on 61 crystals, our DFT code and VASP agreed within 0.05 eV on a centre and 1 point on a share nine times in ten, but another choice of orbitals often changes a share by 10 to 60% of itself, and typically moves a centre by 0.1 eV, or by 0.3 for an early metal's d and 0.7 for a metal's p."}, "notes": ["Our DFT code projects the states on free atoms' orbitals, made orthogonal by Löwdin's method, and our own script averages over energy, so counts and shares are approximate.", "A shell's centre is the mean energy of the middle 80% of its filled states, over all its element's atoms, and its marks are the means around their 10% and 90% points. Its count includes its share of the bonds, so a formally empty shell has one too.", "Energies are from the valence-band top, and states are counted down to −12 eV, or −17 for B 2p and Se 4p. A shell may have gaps between its marks, so its centre is a mean and needn't be a level. Weight in a distant band can pull a mark far out, and the centre too.", "The shares of the highest filled and the lowest empty state are means over any states that are degenerate with them. Those within 0.3 eV can differ, since a flatter band nearby can outweigh that state.", "The rest of the states lies in shells that aren't named, such as most elements' outer s, or in no orbital, as between the atoms. Most metals' empty p shells aren't projected on, so their neighbours' counts and shares take in part of that weight.", "These states are calculated without spin–orbit coupling, which would split Se 4p.", "The remaining notes are on the crystal's structure and ground state.", "r²SCAN+rVV10 puts Cu's and Ag's filled d levels too high, so such a compound's gap is typically 0.6 to 1.1 eV too narrow, and can close."], "caution": "The crystal's structure or ground state is in some doubt; see the notes after the results.", "values": {"filled_shells": {"Ag 4d": {"electrons_per_atom": 9.8, "centre_eV": -3.88, "lower_mark_eV": -5.0, "upper_mark_eV": -2.4}, "B 2p": {"electrons_per_atom": 2.3, "centre_eV": null, "lower_mark_eV": null, "upper_mark_eV": -1.8}, "Se 4p": {"electrons_per_atom": 4.3, "centre_eV": -3.02, "lower_mark_eV": -6.4, "upper_mark_eV": -0.6}}, "shares_within_0.3_eV_of_the_valence_band_top_percent": {"Se 4p": 84, "Ag 4d": 11, "B 2p": 2, "the rest": 3}, "shares_within_0.3_eV_of_the_conduction_band_bottom_percent": {"B 2p": 54, "Se 4p": 25, "Ag 4d": 6, "the rest": 14}, "shares_of_the_highest_filled_state_percent": {"Se 4p": 84, "Ag 4d": 12, "B 2p": 1, "the rest": 4}, "shares_of_the_lowest_empty_state_percent": {"B 2p": 60, "Se 4p": 23, "Ag 4d": 6, "the rest": 11}}, "structure": {"cell": {"a": 5.525, "b": 4.238, "c": 7.32, "beta": 94.06}, "sites": [["Ag", "2a", 0.0742, 0, 0.1395], ["B", "2a", 0.0904, 0.8526, 0.6363], ["Se", "2a", 0.2084, 0.6208, 0.4152], ["Se", "2a", 0.3079, 0.8602, 0.8522]], "relaxed_in": "r²SCAN+rVV10", "starting_structure": "a calculated one from the Alexandria database"}, "ground_state": {"method": "r²SCAN+rVV10", "program": "our DFT code", "energy_above_hull_meV_per_atom": 104, "magnetic_order": "none"}, "notes_on_the_results": {"notes": ["Part of B 2p lies far down, among the s bands, which pull its lower mark down to −13.5 eV, and can pull its centre too, which comes out at −5.77 eV, so neither is given as a value.", "The remaining notes are on the crystal's structure and ground state.", "Another structure of this formula, one built by analogy with a form of CuBSe₂, in space group I-42d, lies 58 meV per atom below the crystal."]}, "run_times": {"this_property": ["Our DFT code, r²SCAN+rVV10 single point with density of states (8 atoms, 120 k-points, 1,040-point k-mesh for the density of states): 41 s on 16 vCPUs (Intel Xeon)."]}}